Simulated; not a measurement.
{"formula": "ScSbSe", "space_group": "P4/nmm", "property": "band gap", "method": {"name": "HSE06, without phonons or spin–orbit coupling, but for the values that name the coupling", "program": "dft", "known_error": "In our tests HSE06 closed several narrow gaps, of up to 0.3 eV, and an optical one of 0.75 eV. A zero can also be false where the real crystal has a lower symmetry."}, "notes": ["The calculation keeps the crystal's symmetry, so it could miss a gap that needs orbitals or charges to order, or atoms to pair."], "values": {"band_gap_eV": 0.0, "band_gap_with_spin_orbit_eV": 0.0}, "structure": {"origin_choice": 2, "cell": {"a": 3.855, "c": 9.831}, "sites": [["Sc", "2c", 0.25, 0.25, 0.1325], ["Sb", "2c", 0.25, 0.25, 0.4415], ["Se", "2c", 0.25, 0.25, 0.8557]], "relaxed_in": "r²SCAN", "starting_structure": "a calculated one from the Alexandria database"}, "ground_state": {"method": "r²SCAN", "program": "dft", "energy_above_hull_meV_per_atom": 103, "band_gap_eV": 0.0, "band_gap_with_spin_orbit_eV": 0.0, "magnetic_order": "none"}, "notes_on_the_results": {"notes": ["When HSE06 is made self-consistent with spin–orbit coupling, there is still no gap."]}, "run_times": {"this_property": ["HSE06 single point with band energies (6 atoms, 147 k-points, bands at 8 k-points): 95 s on 16 vCPUs (AMD EPYC).", "r²SCAN+SOC single point with band energies (6 atoms, 196 k-points, with a search for the band edges over many further k-points): 20 s on 16 vCPUs (AMD EPYC).", "HSE06+SOC single point with band energies (6 atoms, 147 k-points, bands at 3 k-points): 6.0 min on 16 vCPUs (AMD EPYC).", "Together these used 2.1 vCPU-hours."]}}